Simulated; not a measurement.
{"property": "core-level binding energies and their shifts (XPS)", "surface": "bare β-Si₃N₄(0001)", "species": "Hacac (acetylacetone (enol)), after a reaction on the surface. It is split into C5H7O2 (bonded to the surface's N and Si) and H (bonded to the surface's N). Within the adsorbate 1 O–H bond opened.", "structure_from": "r²SCAN+rVV10 in our DFT code relaxed it, after a search with a learned potential. That search was for the whole adsorbate and met this product on the way, so other products may lie lower, and the barrier to it wasn't calculated. In that functional it lies at -7.42 eV from the clean slab and the free adsorbate.", "series": ["Core levels of the products of the adsorption of Hacac on β-Si₃N₄(0001), changing how the surface is ended"], "slab": "The slab was cut from the bulk crystal, with five atomic planes. Its lowest layers are held at the bulk's places, and their cut bonds are capped with H. Its top was annealed with the learned potential PET-MAD-S 1.6, and r²SCAN+rVV10 then chose among several forms. Here its cell has 45 Si, 60 N, 26 H, 5 C and 2 O in all, on 1.50 nm², which makes 0.67 of the added species per nm². This is the cleaved face, whose threefold Si and twofold N atoms have states in the gap. The crystal's own narrow channels run straight through the slab, to its held back. The clean face is metastable, as a rearranged form of a slab of 123 atoms lies about 1.5 eV lower in r²SCAN+rVV10.", "definition": "A binding energy is the energy that takes one electron out of that atom's core shell, with the other electrons relaxed and the nuclei held, as in the main line of an X-ray photoelectron spectrum (XPS). It counts from the clean face's vacuum level, with the substrate's own lines held where they are on the clean face, as spectra are aligned in practice. A measured spectrum counts from the sample's Fermi level, and so lies several eV lower, so it's the distances between the lines here, the substrate's included, that compare with one. A shift is this line less the other, so that a positive one is a higher binding energy. Its initial-state part is the change in the depth of the shell's Kohn–Sham level without a hole, and its final-state part is the rest, which is negative where the hole is better screened. Satellites, multiplets and vibrations are left out.", "method": "Plane-wave PAW DFT in VASP 6.6.1, in r²SCAN, HSE06 and PBEsol, all on that one structure, with a cutoff of 450 eV, real-space projectors, Gaussian smearing of 0.05 eV, the Γ point, and the Coulomb kernel cut off across the vacuum. The PAW files are Si_GW, N_GW, H, C and O. Each energy is the difference of two self-consistent total energies, with and without the hole (ΔSCF). The hole is spherical and has no spin, and the rest of the core is frozen. The runs have no spin. The electron leaves the slab. Our own classical correction turns the thin slab, with a hole in every cell, into a thick solid with one hole. It treats the hole as a charge in a layered dielectric (after Komsa and Pasquarello, Phys. Rev. Lett. 110, 095505, 2013), whose permittivity is the slab's own answer to a field in r²SCAN. With a hole the bands' fillings are held, with few or no empty bands, so VASP's warnings of too few bands and of their order are expected. The energy is minimised until a step gains under 3 meV, or for at most 16 steps (twice, if those still gain over 30), in PBEsol from the ground state's orbitals, and then in each other functional from the last one's. That aims at the state which grows out of the ground state, though where the hole pulls an empty level down, electrons can drift into it. Charges are Bader's, from critic2, and count the hole's own. They're only a rough guide to a shift, since a hole makes its atom's basin swell, and the border between two atoms of one element moves easily. So a species' gain of Bader electrons overstates what the hole draws from the slab, most of all where its atom is bonded to the surface. A bond here is a distance within about 0.4 Å of the sum of two covalent radii.", "scale": "The calculation gives only differences, so each functional is made to match one measured line of each element, which no shift depends on: O 1s at 539.9 eV in H2O gas (as given by Ozaki et al., 2016); C 1s at 290.84 eV in CH4 gas (as given by Wang and Chong, 2025); Si 2p3/2 at 107.1 eV in SiH4 gas (our estimate from the 107.3 eV that Ozaki et al., 2016 give for Si 2p, which we take for the doublet's centre); N 1s at 405.52 eV in NH3 gas (as given by Jana and Herbert, 2023).", "known_errors": "Our lab check was on OH, water and small molecules on oxides, half of them on TiO₂. r²SCAN missed 14 measured shifts between two lines of one element in one sample by 0.30 eV on average, or 11% of their mean size (HSE06 by 0.31 eV and PBEsol by 0.29 eV), and by 1.1 at most, and had the right sign in 14 of the 14 of 0.2 eV or more. It missed 4 distances between lines of unlike elements by 0.34 eV on average, or 0.16% (HSE06 by 0.26 eV and PBEsol by 0.53 eV), and by 0.5 at most. That met our own marks. It had no case like this one, with such a species on this sort of substrate, so these values' errors may be larger. On the molecules by which we chose the PAW files, r²SCAN's shifts differed on average from those of all-electron PySCF, whose whole core relaxes, by 0.03 eV for O (2%; 8 molecules; 0.05 eV in the final-state part alone), 0.05 eV for C (1%; 10 molecules; 0.03 eV in the final-state part alone), 0.18 eV for Si (7%; 6 molecules; 0.11 eV in the final-state part alone) and 0.04 eV for N (1%; 8 molecules; 0.02 eV in the final-state part alone). In tests on a few insulators and semiconductors, a line moved by 0.03 eV on average and 0.16 at most with the holes twice as far apart, at the same coverage (21 holes, in PBEsol); by 0.03 eV on average and 0.10 at most with a thicker slab (9 holes, in PBEsol); by 0.01 eV on average and 0.08 at most with a finer k-mesh (15 holes, in PBEsol); by 0.03 eV on average and 0.13 at most with a cutoff of 600 eV and exact projectors (9 holes, in r²SCAN). Between our thin slabs of one compound, the distance of the substrate's own lines from each other varies by up to about 0.4 eV (0.7 in SrTiO₃). No shift of a surface species from a free molecule was checked against measurements, and such a one also has the error of the face's vacuum level. The lines are for this coverage, and include the field of the species in the other cells. In three PBEsol tests outside metals, a quarter of the coverage moved a line by 0.14 to 0.37 eV, or 14 to 27% of the species' change to the vacuum level. A line also depends on its structure: bonds 0.02 Å shorter moved one molecule's Hf 4f by 0.22 eV.", "substrate": {"about": "Its own lines are of a hole on one atom near the clean slab's middle, which is only 3 Å under its outermost atoms, moved by their initial-state shifts to the mean of that element's atoms there.", "binding_energy_eV": {"Si 2p3/2": {"r²SCAN": 106.81, "HSE06": 106.81, "PBEsol": 106.73}, "N 1s": {"r²SCAN": 402.64, "HSE06": 402.66, "PBEsol": 402.81}}, "standard_deviation_of_those_atoms'_levels_in_r²SCAN_eV": {"Si": 0.15, "N": 0.25}, "electronic_permittivity_in_the_slab's_middle_in_r²SCAN": 4.2, "change_of_the_vacuum_level_from_the_clean_face's_in_r²SCAN_eV": -0.44}, "lines": [{"line": "O 1s", "atom": "O1", "which_is": "O in C5H7O2, bonded to C, and to Si of the surface", "atoms_like_it_with_itself": 2, "bond_lengths_ang": {"C": [1.49], "surface Si": [1.66]}, "hydrogen_bonds": ["accepted from N, 2.24 Å from the H"], "height_over_the_clean_face's_outermost_heavy_atom_ang": 1.1, "binding_energy_eV": {"r²SCAN": 537.18, "HSE06": 537.19, "PBEsol": 537.32}, "shifts": [{"from": "free Hacac's O bonded to C", "eV": {"r²SCAN": -0.03, "HSE06": 0.0, "PBEsol": -0.01}, "initial-state_part_in_r²SCAN_eV": 1.14, "final-state_part_in_r²SCAN_eV": -1.17}], "in_r²SCAN": {"bader_charge_without_and_with_the_hole_e": [-1.3, -0.76], "species'_gain_of_bader_electrons_with_the_hole": 0.35, "range_of_the_like_atoms'_initial-state_shifts_from_this_one_eV": [0.0, 0.2], "correction_for_the_hole's_images_already_included_eV": 2.01}}, {"line": "C 1s", "atom": "C2", "which_is": "C in C5H7O2, bonded to O and 2 C, and to N of the surface", "atoms_like_it_with_itself": 2, "bond_lengths_ang": {"O": [1.49], "C": [1.52, 1.57], "surface N": [1.49]}, "height_over_the_clean_face's_outermost_heavy_atom_ang": 1.0, "binding_energy_eV": {"r²SCAN": 293.13, "HSE06": 293.25, "PBEsol": 293.19}, "shifts": [{"from": "free Hacac's C bonded to O and 2 C (the mean of 2 such atoms, at 292.87 eV in r²SCAN)", "eV": {"r²SCAN": 0.26, "HSE06": 0.2, "PBEsol": 0.34}, "initial-state_part_in_r²SCAN_eV": 1.72, "final-state_part_in_r²SCAN_eV": -1.46}], "in_r²SCAN": {"bader_charge_without_and_with_the_hole_e": [0.79, -0.24], "species'_gain_of_bader_electrons_with_the_hole": 0.71, "range_of_the_like_atoms'_initial-state_shifts_from_this_one_eV": [0.0, 0.09], "correction_for_the_hole's_images_already_included_eV": 2.04}}, {"line": "C 1s", "atom": "C3", "which_is": "C in C5H7O2, bonded to H and 2 C, and to Si of the surface", "atoms_like_it_with_itself": 1, "bond_lengths_ang": {"H": [1.09], "C": [1.57, 1.63], "surface Si": [1.89]}, "height_over_the_clean_face's_outermost_heavy_atom_ang": 1.1, "binding_energy_eV": {"r²SCAN": 289.8, "HSE06": 289.9, "PBEsol": 289.98}, "shifts": [{"from": "free Hacac's C bonded to H and 2 C", "eV": {"r²SCAN": -0.34, "HSE06": -0.26, "PBEsol": -0.26}, "initial-state_part_in_r²SCAN_eV": 1.3, "final-state_part_in_r²SCAN_eV": -1.64}], "in_r²SCAN": {"bader_charge_without_and_with_the_hole_e": [-0.69, -1.25], "species'_gain_of_bader_electrons_with_the_hole": 0.45, "correction_for_the_hole's_images_already_included_eV": 2.04}}, {"line": "C 1s", "atom": "C4", "which_is": "C in C5H7O2, bonded to 3 H and C", "atoms_like_it_with_itself": 2, "bond_lengths_ang": {"H": [1.09, 1.09, 1.09], "C": [1.52]}, "height_over_the_clean_face's_outermost_heavy_atom_ang": 2.1, "binding_energy_eV": {"r²SCAN": 290.08, "HSE06": 290.08, "PBEsol": 290.11}, "shifts": [{"from": "free Hacac's C bonded to 3 H and C (the mean of 2 such atoms, at 291.05 eV in r²SCAN, which lie from 290.88 to 291.21)", "eV": {"r²SCAN": -0.96, "HSE06": -1.01, "PBEsol": -0.93}, "initial-state_part_in_r²SCAN_eV": 0.23, "final-state_part_in_r²SCAN_eV": -1.19}], "in_r²SCAN": {"bader_charge_without_and_with_the_hole_e": [0.01, -1.09], "species'_gain_of_bader_electrons_with_the_hole": 0.27, "range_of_the_like_atoms'_initial-state_shifts_from_this_one_eV": [0.0, 0.09], "correction_for_the_hole's_images_already_included_eV": 2.2}}, {"line": "Si 2p3/2", "atom": "Si5", "which_is": "surface Si bonded to 3 N, and to O of the species", "atoms_like_it_with_itself": 2, "bond_lengths_ang": {"N": [1.69, 1.72, 1.8], "species O": [1.62]}, "height_over_the_clean_face's_outermost_heavy_atom_ang": -0.2, "binding_energy_eV": {"r²SCAN": 107.51, "HSE06": 107.53, "PBEsol": 107.39}, "shifts": [{"from": "the substrate's own line", "eV": {"r²SCAN": 0.7, "HSE06": 0.72, "PBEsol": 0.67}, "initial-state_part_in_r²SCAN_eV": 0.45, "final-state_part_in_r²SCAN_eV": 0.25}], "in_r²SCAN": {"bader_charge_without_and_with_the_hole_e": [3.12, 3.14], "range_of_the_like_atoms'_initial-state_shifts_from_this_one_eV": [0.0, 0.09], "correction_for_the_hole's_images_already_included_eV": 1.88}}, {"line": "N 1s", "atom": "N6", "which_is": "surface N bonded to 2 Si, and to C of the species", "atoms_like_it_with_itself": 2, "bond_lengths_ang": {"Si": [1.7, 1.71], "species C": [1.49]}, "height_over_the_clean_face's_outermost_heavy_atom_ang": -0.3, "binding_energy_eV": {"r²SCAN": 402.9, "HSE06": 402.93, "PBEsol": 403.1}, "shifts": [{"from": "the substrate's own line", "eV": {"r²SCAN": 0.26, "HSE06": 0.27, "PBEsol": 0.29}, "initial-state_part_in_r²SCAN_eV": 0.02, "final-state_part_in_r²SCAN_eV": 0.24}], "in_r²SCAN": {"bader_charge_without_and_with_the_hole_e": [-1.91, -1.52], "correction_for_the_hole's_images_already_included_eV": 1.92}}, {"line": "N 1s", "atom": "N7", "which_is": "surface N bonded to H and 2 Si", "atoms_like_it_with_itself": 1, "bond_lengths_ang": {"H": [1.02], "Si": [1.69, 1.7]}, "hydrogen_bonds": ["donated to O, 2.24 Å from the H"], "height_over_the_clean_face's_outermost_heavy_atom_ang": -0.3, "binding_energy_eV": {"r²SCAN": 403.11, "HSE06": 403.11, "PBEsol": 403.23}, "shifts": [{"from": "the substrate's own line", "eV": {"r²SCAN": 0.48, "HSE06": 0.46, "PBEsol": 0.42}, "initial-state_part_in_r²SCAN_eV": -0.13, "final-state_part_in_r²SCAN_eV": 0.61}], "in_r²SCAN": {"bader_charge_without_and_with_the_hole_e": [-2.01, -1.58], "correction_for_the_hole's_images_already_included_eV": 1.87}}, {"line": "Si 2p3/2", "atom": "Si8", "which_is": "surface Si bonded to 3 N, and to C of the species", "atoms_like_it_with_itself": 1, "bond_lengths_ang": {"N": [1.71, 1.72, 1.79], "species C": [1.89]}, "height_over_the_clean_face's_outermost_heavy_atom_ang": -0.3, "binding_energy_eV": {"r²SCAN": 106.98, "HSE06": 107.01, "PBEsol": 106.92}, "shifts": [{"from": "the substrate's own line", "eV": {"r²SCAN": 0.17, "HSE06": 0.2, "PBEsol": 0.2}, "initial-state_part_in_r²SCAN_eV": 0.21, "final-state_part_in_r²SCAN_eV": -0.04}], "in_r²SCAN": {"bader_charge_without_and_with_the_hole_e": [2.96, 2.59], "correction_for_the_hole's_images_already_included_eV": 1.91}}], "agreement_of_the_functionals": {"shifts_whose_sign_they_agree_on": 7, "shifts_whose_sign_they_disagree_on": 0, "other_shifts_within_0.1_eV_of_zero_in_one_or_more": 1, "their_mean_span": "0.06 eV, or 15% of the shifts' mean size"}, "clean_face's_top_atoms'_binding_energies_in_r²SCAN_eV": ["N bonded to 3 Si, 0.0 Å deep: 404.16", "Si bonded to 3 N, 0.5 Å deep: 107.24", "N bonded to 2 Si, 0.2 Å deep: 401.74", "Si bonded to 4 N, 1.6 Å deep: 106.64", "N bonded to 3 Si, 1.7 Å deep: 402.12", "N bonded to 3 Si, 1.7 Å deep: 402.98"], "structure": {"about": "In Å, with z along the outward normal. The atoms with lines are numbered, and the rest of the species and the slab's nearest atoms follow.", "cell_ang": [[13.158, 0.0, 0.0], [-6.579, 11.395, 0.0], [0.0, 0.0, 21.0]], "atoms": ["O1 0.00 0.00 0.00", "C2 0.43 -1.43 -0.09", "C3 1.97 -1.71 0.05", "C4 4.25 -1.06 1.00", "Si5 3.05 1.74 -1.33", "N6 3.79 -1.32 -1.41", "N7 1.41 2.15 -1.42", "Si8 2.77 -2.69 -1.35", "C -0.27 -2.19 1.02", "C 3.28 -0.75 -0.13", "O 3.16 0.65 -0.13", "H -0.05 -3.26 0.91", "H -1.35 -2.05 0.94", "H 0.07 -1.84 1.99", "H 2.07 -2.15 1.04", "H 5.21 -0.60 0.76", "H 3.87 -0.66 1.94", "H 4.40 -2.14 1.11", "H 0.91 1.96 -0.56", "N -0.22 -1.73 -1.40", "Si -0.94 -0.19 -1.36", "Si 4.36 -0.51 -2.80", "Si 0.43 2.12 -2.81", "N 1.87 -2.82 -2.82", "N 3.62 1.06 -2.81", "N 3.81 -4.12 -1.10", "N 3.82 3.35 -1.08", "N -0.58 3.49 -2.79", "N -0.58 0.70 -2.79", "N 1.42 2.04 -4.25", "N 3.82 -1.35 -4.24", "N 6.06 -0.34 -2.78", "Si 2.97 -5.56 -1.55", "Si 2.81 -2.76 -4.26", "Si 3.14 1.86 -4.26", "Si 5.49 3.37 -1.55", "N -2.70 -0.34 -1.11", "Si 0.15 -2.63 -2.79", "N 1.87 4.76 -2.82", "Si 5.46 -4.16 -1.58", "Si 3.04 4.81 -1.58", "N 5.94 -3.09 -2.81"]}, "run_times": ["the ground state of a slab in VASP, in PBEsol and then r²SCAN and then HSE06, with its answer to a field (138 atoms): 1,277 s on 16 vCPUs (AMD EPYC).", "a core hole of a slab in VASP, in PBEsol and then r²SCAN and then HSE06, 8 runs (138 atoms): 656 to 1,085 s each on 16 vCPUs (AMD EPYC, Intel Xeon)."]}